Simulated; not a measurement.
{"property": "capture of carriers at a defect's level", "host": "cubic BN", "formula": "BN", "space_group": "F-43m", "defect": "an interstitial B", "symbol": "B_i", "level": "(+3/+2)", "series": ["Capture at the levels of B_i in cubic BN", "Capture at the (+3/+2) level of B_i in cubic BN, alone and with a neighbouring defect", "Capture at the (+3/+2) level of interstitials in cubic BN", "Capture at the (+3/+2) level of interstitial B, in several hosts"], "method": "Every value is calculated by DFT, and not measured, in our plane-wave PAW DFT code. Each is under its method's name: the screened hybrid HSE06; DD-r²SCAN, which is r²SCAN with a share of 1/ε∞ = 0.224 of unscreened exact exchange; the middle-range hybrid HISS; or plain r²SCAN, whose gap is too narrow. The cell has 216 sites, on r²SCAN's lattice, with one mean-value k-point and smooth cutoffs centred on 480 eV (HSE06 and HISS) and 510 eV (DD-r²SCAN and r²SCAN). Each charge's start came from a search of many sites, shapes and spins in r²SCAN and HSE06. HSE06 relaxed those starts. To find two states that a downhill path joins, one charge's structure is then given the other charge and relaxed. Each method relaxed both states at those spins, and followed each along the line through the minima, with closed shells kept unpolarised. Lower electronic states were searched for at both minima's structures, and not at the other points. The points take a looser SCF tolerance than the default, which moved a test's energy by under 0.2 meV. Where the carrier leaves its orbital on the defect, the difference of the two curves is extended as a straight line. Levels have Kumagai and Oba's correction (Phys. Rev. B 89, 195205), and count from that method's own band edges. The ions beyond the cell are added, as a second vibration that a point charge displaces, to the relaxation energies, Huang–Rhys factors, light, barriers and cross-sections. Cross-sections follow Alkauskas, Yan and Van de Walle (Phys. Rev. B 90, 075202), on each method's anharmonic curves. All take HSE06's electron–phonon coupling with the bands within 26 meV of the edge, uncorrected for the cell's charge, and a point charge's Sommerfeld factor at HSE06's harmonic mean mass. That analysis is by our own code. There is no spin–orbit coupling, dispersion term, vibrational entropy or narrowing of the gap by vibrations.", "lab_check": {"result": "This kind missed most of the marks that were set before it was compared with measurements. Only its levels passed. The figures are HSE06's, mostly for Si, Ge and GaN, and no gate oxide or silicon nitride was checked.", "levels": "Passed in HSE06 and DD-r²SCAN, and missed in the other two. 55 of 57 were found, and missed by 0.13 eV on average (10% of the gap), and by up to 0.67. DD-r²SCAN's missed by 0.13, HISS's by 0.18 and r²SCAN's by 0.28. Differences within a host missed by 0.14 eV, which is 90% of their mean size, though those over 0.2 eV had the right sign in 93% of pairs. The only three in oxides (Ga₂O₃ and ZnO) were all about 0.4 eV too shallow (34 to 71% of their depth). HSE06's gaps of GaN and AlN are 8% too narrow, and the other hybrids' 5 to 16% too wide. Oxides' gaps may be further off.", "relaxation_energies": "Missed. 20 were too large by 0.17 eV on average (53% of the measured mean), as an offset and not a factor, and the other hybrids' were larger still. In GaN about 0.07 eV of that comes from how the measured ones are defined. Changes within a host were good to 28%, and those over 0.1 eV had the right sign in 96% of pairs. Ten phonon energies were 37% too low, largely as they leave out the ions beyond the cell.", "light": "Missed. All 16 energies were too low, by 0.45 eV on average (17%; DD-r²SCAN's missed by 12% and HISS's by 11%) and by up to 1.3 in ZnO, though changes over 0.2 eV within a host all had the right sign. Ten widths in GaN were within 11% on average, but their order was unreliable.", "cross_sections": "Missed badly. 30 of 44 got a value. The 16 that release under three times their relaxation energy were off by a median factor of 10, and by up to 10⁵. The other 14 were off by a median factor of about 6,000, and by up to 10¹⁰ or more, nearly all too low, as were all 7 at attractive centres.", "barriers": "Missed. The cross-sections' own had a value for only 11, which missed by 0.02 eV on average, or as much as their size. Of the 16 classical barriers on the curves, 8 were under 0.1 eV, and the rest were 0.12 to 2.3 eV. So a high barrier or a small cross-section here doesn't show that the real capture is slow."}, "known_error": "A random sample, of 69 levels of 25 defects, was repeated in HSE06 in a cell about twice as large, at one k-point. In gaps over 2 eV the levels moved by 0.3% of the gap on average, the relaxation energies by 1.5% of their mean and the barriers by 5% of theirs. In narrower gaps those were 1.3%, 7% and 27%, the last mostly in a few cases. Cross-sections typically moved under twofold, but at worst by over 10⁵ (in Ge). By the later, fuller set of those repeats, about one in nine distances between the minima, and one in seven Huang–Rhys factors, moved by 10% or more. Searching 26 crossings in all coordinates changed their barriers by about 20% of their mean, and lowered 5 by over 0.1 eV. In a small cell, VASP's HSE06 repeated 172 sums of the two relaxation energies to 0.3% of their mean in the wider gaps, and to 0.5% in the narrower. In one more it ended in another electronic state, and was 55% higher. A barrier that rests on an extended curve is rough. Searching 47 defects again, with three times the random moves, found a state that was over 0.1 eV lower at 5 of their 154 stable charges (3%), all in oxides.", "definitions": "Q is the mass-weighted distance along the straight line from the higher charge's minimum (x = 0) to the lower's (x = 1). A charge's relaxation energy is its energy at the other's structure above its own minimum. Its phonon energy is from the cell's curvature along Q about that minimum, and its Huang–Rhys factor counts the phonons in its relaxation. A barrier on the curves is the least classical energy at which the two states meet, with the carrier at its band's edge. Tunnelling or a crossing off the line can make a real activation energy far lower, and a repulsive centre's field adds to it. Marcus's is (released − λ)²/4λ, for the mean relaxation energy λ, where the two are within twofold. A capture is inverted if it releases more than the final charge's relaxation energy. Light's energies are vertical ones, between the level and that band's edge. They're given where they lie in the gap and both charges keep the carrier on the defect, and don't show that it glows. A width is at half height, for a Gaussian. It takes one vibration along the line for all those in the cell, and so is narrower than they would give wherever soft and stiff ones both take part. A cross-section is for direct capture by many phonons alone, into one final structure, and is the coefficient over √(3kT/m), with the density-of-states mass. It leaves out capture through excited or hydrogen-like states, other vibrations, Auger capture and light, so a real one can be far larger. The carrier is taken to be in its band, though many oxides trap holes by themselves. A host's atom between the sites, with an empty site beside it, has sometimes just swung aside by about 1 Å, with its bonds whole. A small v is a vacancy.", "notes_with_values_in_HSE06_unless_they_name_another_method": ["Some of these results are doubtful; see the notes after them."], "band_gap_eV": {"HSE06": 5.79, "DD-r²SCAN": 6.68, "HISS": 6.65, "r²SCAN": 5.0}, "level_above_valence_band_eV": {"HSE06": 3.01, "DD-r²SCAN": 3.43, "HISS": 3.58, "r²SCAN": 2.33}, "distance_between_the_minima_u½Å": {"HSE06": 2.36, "DD-r²SCAN": 2.39, "HISS": 2.37, "r²SCAN": 2.4}, "longest_move_of_an_atom_Å": {"HSE06": 0.65, "DD-r²SCAN": 0.66, "HISS": 0.65, "r²SCAN": 0.66}, "part_of_each_relaxation_energy_from_ions_beyond_the_cell_eV": 0.15, "states": [{"charge": 3, "net_spin_μB": 0, "structure_in_HSE06": "One B lies between the sites, with 4 N at 1.51 Å and 6 B at 1.95 Å.", "relaxation_energy_eV": {"HSE06": 2.19, "DD-r²SCAN": 2.27, "HISS": 2.33, "r²SCAN": 2.13}, "phonon_energy_meV": {"HSE06": 98, "DD-r²SCAN": 99, "HISS": 101, "r²SCAN": 96}, "Huang_Rhys_factor": {"HSE06": 22.0, "DD-r²SCAN": 22.0, "HISS": 22.0, "r²SCAN": 21.0}}, {"charge": 2, "net_spin_μB": 1, "structure_in_HSE06": "One B lies between the sites, with 3 N at 1.48 Å and 3 B at 1.72 Å.", "relaxation_is_a_rough_one_from_an_extended_curve_in": "HSE06, DD-r²SCAN, HISS and r²SCAN", "relaxation_energy_eV": {"HSE06": 2.53, "DD-r²SCAN": 2.85, "HISS": 2.96, "r²SCAN": 2.54}, "phonon_energy_meV": {"HSE06": 76, "DD-r²SCAN": 78, "HISS": 79, "r²SCAN": 76}, "Huang_Rhys_factor": {"HSE06": 32.0, "DD-r²SCAN": 35.0, "HISS": 36.0, "r²SCAN": 32.0}}], "electron_capture": {"reaction": "B_i(+3) + e⁻ → B_i(+2)", "centre": "attractive", "energy_released_eV": {"HSE06": 2.78, "DD-r²SCAN": 3.25, "HISS": 3.07, "r²SCAN": 2.67}, "barrier_rests_on_an_extended_curve_in": "HSE06, DD-r²SCAN, HISS and r²SCAN", "barrier_on_the_curves_eV": {"HSE06": 0.01, "DD-r²SCAN": 0.04, "HISS": 0.0, "r²SCAN": 0.0}, "Marcus's_barrier_eV": {"HSE06": 0.02, "DD-r²SCAN": 0.05, "HISS": 0.02, "r²SCAN": 0.01}, "absorbed_light_that_frees_the_carrier_eV": {"HSE06": 4.97, "DD-r²SCAN": 5.52, "HISS": 5.4, "r²SCAN": 4.8}, "doubts_on_the_cross_section": "A value over 1.0e-13 cm² passes what s-wave scattering allows at 300 K, so it only shows that the capture is very fast.", "direct_multiphonon_cross_section_at_300_K_cm²": {"HSE06": 4.2e-13, "DD-r²SCAN": 2.8e-13, "HISS": 4.8e-13, "r²SCAN": 5.4e-13}, "its_range_among_the_hybrids_in_decades": 0.2, "in_HSE06": {"coupling_eV_per_u½Å": 0.056, "coupling_taken_at": "B_i(+2)", "Sommerfeld_factor_at_300_K": 43.0, "coefficient_at_300_K_cm³_per_s": 7.6e-06, "cross_section_cm²": {"150 K": 8.4e-13, "450 K": 2.8e-13}, "its_activation_energy_near_300_K_eV": -0.03}}, "hole_capture": {"reaction": "B_i(+2) + h⁺ → B_i(+3)", "centre": "repulsive", "energy_released_eV": {"HSE06": 3.01, "DD-r²SCAN": 3.43, "HISS": 3.58, "r²SCAN": 2.33}, "barrier_on_the_curves_eV": {"DD-r²SCAN": "not found, as the level stops moving", "HISS": "not found, as the level stops moving", "r²SCAN": 0.02}, "Marcus's_barrier_eV": {"HSE06": 0.04, "DD-r²SCAN": 0.07, "HISS": 0.08, "r²SCAN": 0.0}, "emitted_light_eV": {"HSE06": 0.82, "DD-r²SCAN": 1.16, "HISS": 1.26, "r²SCAN": 0.2}, "its_width_at_0_K_eV": {"HSE06": 0.58, "DD-r²SCAN": 0.59, "HISS": 0.61}, "doubts_on_the_cross_section": "A point charge overstates the repulsion of so heavy or weakly screened a carrier.", "direct_multiphonon_cross_section_at_300_K_cm²": {"HSE06": "under 1e-24"}, "in_HSE06": {"coupling_eV_per_u½Å": 0.0069, "coupling_taken_at": "B_i(+2)", "Sommerfeld_factor_at_300_K": 2.9e-06}}, "agreement_between_methods": {"the_level_lies": {"in the gap's upper half": "HSE06, DD-r²SCAN and HISS", "in the gap's lower half": "r²SCAN"}, "the_lower_barrier_on_the_curves_is": {"the electron's": "HSE06", "neither, within 0.05 eV or both too high": "r²SCAN"}, "the_electron's_capture_is": {"inverted": "HSE06, DD-r²SCAN, HISS and r²SCAN"}, "the_hole's_capture_is": {"inverted": "HSE06, DD-r²SCAN, HISS and r²SCAN"}, "range_of_λ_among_the_hybrids_as_percent_of_its_mean": 11}, "atoms_in_HSE06": {"orbital_that_takes_the_carrier": "By Löwdin's projections at x = 0.5 and one k-point, which can make like atoms differ, it has 44% on B1 (mostly p) and 7% on N1 (mostly s), and 3% on the half of the atoms that is furthest from the defect.", "bonds_and_near_distances_that_change_most_Å_from_+3_to_+2": ["N1–B1 1.514 → 2.266", "B7–B1 1.954 → 2.332", "B4–B1 1.954 → 2.332", "B3–B1 1.954 → 2.332", "B6–B1 1.954 → 1.722", "B5–B1 1.954 → 1.722"], "columns": "atom | place at x = 0, in Å from the defect's middle | move to x = 1, in Å | moments at x = 0 and 1, in μB | Bader charges likewise", "nearest_atoms": ["B1 | 0.00 0.00 0.00 | -0.38 0.38 -0.38 | 0.00 0.33 | 2.32 1.73", "N1 | 0.87 -0.87 0.87 | 0.06 -0.06 0.06 | 0.00 0.02 | -2.25 -2.23", "N2 | -0.87 -0.87 -0.87 | 0.01 -0.06 0.01 | 0.00 0.07 | -2.25 -2.26", "N3 | -0.87 0.87 0.87 | 0.01 -0.01 0.06 | 0.00 0.07 | -2.25 -2.26", "N4 | 0.88 0.87 -0.88 | 0.06 -0.01 0.01 | 0.00 0.07 | -2.25 -2.26", "B2 | -1.95 0.00 0.00 | -0.06 -0.01 0.01 | 0.00 0.04 | 2.25 2.21", "B3 | 0.00 0.00 1.95 | 0.04 -0.04 -0.07 | 0.00 0.02 | 2.25 2.24", "B4 | 0.00 -1.95 0.00 | 0.04 0.07 0.04 | 0.00 0.02 | 2.25 2.24", "B5 | 0.00 0.00 -1.95 | 0.01 -0.01 -0.06 | 0.00 0.04 | 2.25 2.21", "B6 | 0.00 1.95 0.00 | 0.01 0.06 0.01 | 0.00 0.04 | 2.25 2.21", "B7 | 1.95 0.00 0.00 | -0.07 -0.04 0.04 | 0.00 0.02 | 2.25 2.24", "B8 | 1.87 -1.87 1.87 | -0.03 0.03 -0.03 | 0.00 0.00 | 2.25 2.24"]}, "curves_in_HSE06": {"columns": "x | Q in u½Å | the cell's energy in eV above its own minimum, of B_i(+3) | of B_i(+2). Brackets mark a point that the curve leaves out, as one charge's electrons are changing their state there or before it, and a dash one that wasn't obtained.", "points": ["-0.47 | -1.11 | 2.671 | –", "-0.37 | -0.89 | 1.456 | –", "-0.27 | -0.64 | 0.638 | –", "-0.18 | -0.43 | 0.250 | (1.904)", "0.00 | 0.00 | 0.000 | (1.677)", "0.17 | 0.39 | 0.135 | (1.579)", "0.33 | 0.79 | 0.437 | 1.275", "0.50 | 1.18 | 0.806 | 0.813", "0.67 | 1.58 | 1.197 | 0.391", "0.83 | 1.97 | 1.604 | 0.104", "1.00 | 2.36 | 2.042 | 0.000", "1.20 | 2.83 | 2.617 | 0.157", "1.38 | 3.27 | 3.240 | 0.605", "1.58 | 3.73 | 3.993 | 1.392", "1.79 | 4.24 | 4.958 | 2.574"]}, "host_crystal": {"primitive_cell_Å": ["1.8049 -1.8049 0.0000", "-1.8049 0.0000 -1.8049", "1.8049 1.8049 0.0000"], "supercell_matrix": [[-3, 0, 3], [-3, 0, -3], [-3, -6, -3]], "nearest_image_Å": 10.8, "means_over_directions_in_r²SCAN": {"optical_permittivity": 4.46, "static_permittivity": 6.93, "mean_longitudinal_optical_phonon_meV": 161}, "masses_of_one_band_and_valley_in_HSE06": {"electron": {"density_of_states": 0.41, "harmonic_mean": 0.37}, "hole": {"density_of_states": 1.0, "harmonic_mean": 0.49}}}, "notes_on_the_results": {"notes_with_values_in_HSE06_unless_they_name_another_method": ["B_i(+2) is never the lowest charge (a negative U), by at least 0.91 eV: +3 and +1 are equal at 2.10 eV from the valence band's edge.", "In HSE06, DD-r²SCAN, HISS and r²SCAN an atom moves by over 0.6 Å, so one straight vibration describes the change only roughly.", "In DD-r²SCAN and HISS the level stops moving along the line before it reaches the valence band. An excited state, which an extended curve may follow, or other motions could still take it there, so this doesn't show that holes are captured slowly."]}, "run_times": ["HSE06 relaxation and search for lower electronic states in our DFT code, 3 runs (217 atoms): 15 to 19 s each on one H100.", "HSE06 in our DFT code: both charges' relaxations, the points of both curves, and the searches for lower electronic states (217 atoms): 114 s on one H100.", "HSE06 relaxation of the perfect supercell, and band edges in the primitive cell, in our DFT code (216 atoms): 10 s on one H100.", "HSE06 electron–phonon couplings with the band edges in our DFT code (217 atoms): 71 s on one H100.", "DD-r²SCAN in our DFT code: both charges' relaxations, the points of both curves, and the searches for lower electronic states (217 atoms): 141 s on one H100.", "DD-r²SCAN relaxation of the perfect supercell, and band edges in the primitive cell, in our DFT code (216 atoms): 12 s on one H100.", "HISS in our DFT code: both charges' relaxations, the points of both curves, and the searches for lower electronic states (217 atoms): 159 s on one H100.", "HISS relaxation of the perfect supercell, and band edges in the primitive cell, in our DFT code (216 atoms): 22 s on one H100.", "r²SCAN in our DFT code: both charges' relaxations, the points of both curves, and the searches for lower electronic states (217 atoms): 496 s on 32 vCPUs (AMD EPYC 9755).", "r²SCAN relaxation of the perfect supercell, and band edges in the primitive cell, in our DFT code (216 atoms): 12 s on 32 vCPUs (AMD EPYC 9755)."]}